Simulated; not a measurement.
{"formula": "CdZn4Te5", "space_group": "P3m1", "property": "Pockels effect", "method": {"name": "r²SCAN perturbation theory for χ⁽²⁾, the Raman tensors and the Born charges, and r²SCAN+rVV10 finite displacements for the vibrations at Γ, in a clamped cell at 0 K and at low optical frequency", "program": "The DFT code, with our own scripts for combining those by Veithen, Gonze and Ghosez's formula", "known_error": "In our tests on three crystals whose gaps in r²SCAN are under 1.5 eV, CdSe's r was 0.9 times the measured one, GaAs's 1.4 times, and CuCl's had the wrong sign."}, "notes": ["r is in Voigt's notation, with x along a and z along c. Symmetry gives the entries that aren't listed, and all change sign in the inverted crystal.", "Each largest value is over all polarisations of the light and directions of the field. The field's sense, which isn't given, is the one that makes r positive, and its parts' signs follow that.", "A field E changes the refractive index n by −n³rE/2.", "The values leave out spin–orbit coupling.", "The remaining notes are on the crystal's structure and ground state.", "The gap in r²SCAN+rVV10 is typically 20 to 30% too narrow, by our tests.", "With spin–orbit coupling a gap in r²SCAN+rVV10 is usually too narrow, so it needn't be nearer the real one than the gap without."], "caution": "The crystal's structure or ground state is in some doubt; see the notes after the results.", "structure": {"cell": {"a": 4.34, "c": 35.983}, "sites": [["Cd", "1a", 0, 0, 0], ["Cd", "1a", 0, 0, 0.2073], ["Zn", "1a", 0, 0, 0.4069], ["Zn", "1a", 0, 0, 0.602], ["Zn", "1a", 0, 0, 0.7971], ["Zn", "1b", "1/3", "2/3", 0.1017], ["Zn", "1b", "1/3", "2/3", 0.3093], ["Zn", "1b", "1/3", "2/3", 0.5044], ["Zn", "1b", "1/3", "2/3", 0.6995], ["Zn", "1b", "1/3", "2/3", 0.8944], ["Te", "1a", 0, 0, 0.0779], ["Te", "1a", 0, 0, 0.2852], ["Te", "1a", 0, 0, 0.4802], ["Te", "1a", 0, 0, 0.6754], ["Te", "1a", 0, 0, 0.8705], ["Te", "1b", "1/3", "2/3", 0.1748], ["Te", "1b", "1/3", "2/3", 0.3827], ["Te", "1b", "1/3", "2/3", 0.5778], ["Te", "1b", "1/3", "2/3", 0.7729], ["Te", "1b", "1/3", "2/3", 0.9675]], "relaxed_in": "r²SCAN+rVV10", "starting_structure": "a calculated one from the Alexandria database"}, "values": {"largest_r_pm_per_V": 4.71, "largest_n3r_pm_per_V": 102, "largest_n3r_over_the_permittivity_along_the_field_pm_per_V": 9.8, "of_the_largest_r": {"light_polarised": "along c", "field": "along c", "electrons_part_pm_per_V": 4.41, "ions_part_pm_per_V": 0.3, "clamped_permittivity_along_the_field": 10.4, "vibrations_that_give_most": [{"frequency_cm-1": 179, "part_pm_per_V": 0.2, "kinetic_energy": "69% on Zn and 31% on Te"}, {"frequency_cm-1": 161, "part_pm_per_V": 0.06, "kinetic_energy": "46% on Te and 46% on Cd"}]}, "r_pm_per_V": {"r33": -4.71, "r13": 1.84, "r51": 1.79, "r22": 0.01}, "electrons_parts_pm_per_V": {"r33": -4.41, "r13": 1.55, "r51": 1.5, "r22": 0.09}, "ions_parts_pm_per_V": {"r33": -0.3, "r13": 0.29, "r51": 0.29, "r22": -0.07}, "refractive_indices_for_light_polarised": {"across c": 2.745, "along c": 2.788}}, "ground_state": {"method": "r²SCAN+rVV10", "program": "dft", "energy_above_hull_meV_per_atom": 18, "magnetic_order": "none"}, "notes_on_the_results": {"notes": ["The electrons' response keeps r²SCAN's own gap, which is about 1.5 eV on its k-mesh, though a mesh can miss the band edges. The cell is clamped, as above its acoustic resonances, so the part that a piezoelectric strain adds is left out.", "The product n³r is largest for about the same light and field as r.", "The ratio of n³r to the clamped permittivity along the field is largest for about the same light and field as r.", "The remaining notes are on the crystal's structure and ground state.", "The ground state's band edges weren't searched for again with spin–orbit coupling, so its gap with that may be too wide."]}, "run_times": {"this_property": ["r²SCAN DFPT Raman tensors and χ⁽²⁾ with their ground state (20 atoms, 36 k-points, 242-point k-mesh for the density and further k-points of its own for the field's response): 74 min on 16 vCPUs (Intel Xeon).", "r²SCAN+rVV10 finite-difference Γ-point phonons with their ground state (20 atoms, 49 k-points): 7.7 min on 16 vCPUs (AMD EPYC).", "r²SCAN DFPT permittivity and Born charges with their ground state (20 atoms, 49 k-points, 242-point k-mesh for the density and further k-points of its own for the field's response): 10 s on one H100 GPU.", "Together these used 22 vCPU-hours and 10 s of an H100."]}}